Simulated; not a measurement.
{"series": "Substitutes for C, and its vacancy, at the 30° Shockley partial in diamond", "what_changes": "the defect", "about": "These values are gathered from the members' own records, and the series may have further members that aren't given here. A pair of members is compared in the methods that have both. The methods disagree on it if two put it in opposite orders, each by more than any stated margin, and it's otherwise too close to tell if one is within that margin. Signs are counted likewise. A percentage is null where the mean size is within the margin. Agreement between methods doesn't show that they're right.", "quantities": [{"quantity": "the binding energy at the best place found, with the Fermi level at mid-gap unless a note says otherwise, in eV (positive for attraction)", "methods_and_checks": ["Plane-wave PAW DFT, on periodic arrays of dislocations 1 to 4 nm apart. r²SCAN relaxed the structures, and the other methods are single points. This kind of calculation missed its small check against measurements. In Si, r²SCAN binds neutral O 44% and neutral B 90% more strongly than measured, and neutral Au 53% more weakly, though measurements average over sites. A weaker check of sites, mostly against images of nitride alloys, passed with 9 of 10: in eight cases in GaN, AlN and diamond (four from one experiment) r²SCAN puts the solute on the observed side of the core, as its size alone would, and in GaN it picks the dislocation that gathers more Al, but not the one that gathers more Mg. Binding energies in other hosts, and the charge levels, are unchecked."], "members": [{"member": "vacancy", "note": "Its charge is −1 at the core and −1 in the perfect crystal.", "r²SCAN": 2.23, "HSE06": 2.18, "dielectric-dependent r²SCAN hybrid": 2.22}, {"member": "B", "note": "Its charge is −1 at the core and −1 in the perfect crystal.", "r²SCAN": 0.54, "HSE06": 0.56, "dielectric-dependent r²SCAN hybrid": 0.57}, {"member": "N", "note": "Its charge is 0 at the core and +1 in the perfect crystal.", "r²SCAN": 2.33, "HSE06": 2.11, "dielectric-dependent r²SCAN hybrid": 2.38}, {"member": "O", "r²SCAN": 3.29, "HSE06": 3.34, "dielectric-dependent r²SCAN hybrid": 3.25}, {"member": "Al", "note": "Its charge is −1 at the core and −1 in the perfect crystal.", "r²SCAN": 2.35, "HSE06": 2.38, "dielectric-dependent r²SCAN hybrid": 2.41}, {"member": "Si", "r²SCAN": 1.75, "HSE06": 1.78, "dielectric-dependent r²SCAN hybrid": 1.79}, {"member": "S", "note": "Its charge is 0 at the core and +1 in the perfect crystal.", "r²SCAN": 3.82, "HSE06": 3.78, "dielectric-dependent r²SCAN hybrid": 3.8}, {"member": "Ti", "r²SCAN": 3.88, "HSE06": 3.89, "dielectric-dependent r²SCAN hybrid": 3.96}, {"member": "Co", "note": "Its charge is −1 at the core and 0 in the perfect crystal.", "r²SCAN": 2.52, "HSE06": 2.68, "dielectric-dependent r²SCAN hybrid": 2.71}, {"member": "Ni", "note": "Its charge is −1 at the core and −1 in the perfect crystal.", "r²SCAN": 3.2, "HSE06": 3.22, "dielectric-dependent r²SCAN hybrid": 3.19}, {"member": "Ge", "r²SCAN": 2.1, "HSE06": 2.14, "dielectric-dependent r²SCAN hybrid": 2.14}, {"member": "As", "note": "Its charge is +1 at the core and +1 in the perfect crystal.", "r²SCAN": 1.91, "HSE06": 1.93, "dielectric-dependent r²SCAN hybrid": 1.94}, {"member": "Sn", "r²SCAN": 3.38, "HSE06": 3.37, "dielectric-dependent r²SCAN hybrid": 3.43}, {"member": "W", "note": "Its charge is −1 at the core and 0 in the perfect crystal.", "r²SCAN": 5.49, "HSE06": 5.31, "dielectric-dependent r²SCAN hybrid": 5.38}], "agreement": {"margin": 0.03, "all methods": {"on_each_member's_sign": {"agree": 14, "disagree": 0}, "on_each_pair's_order": {"agree": 87, "disagree": 1, "too_close_to_tell": 3}}, "HSE06 against r²SCAN": {"on_each_member's_sign": {"agree": 14, "disagree": 0}, "on_each_pair's_order": {"agree": 87, "disagree": 1, "too_close_to_tell": 3}, "mean_difference": -0.00857, "mean_absolute_difference_as_percent_of_the_mean_size": 2.3, "mean_absolute_difference_in_changes_between_members_as_percent_of_their_mean_size": 7.4}, "dielectric-dependent r²SCAN hybrid against r²SCAN": {"on_each_member's_sign": {"agree": 14, "disagree": 0}, "on_each_pair's_order": {"agree": 90, "disagree": 0, "too_close_to_tell": 1}, "mean_difference": 0.0271, "mean_absolute_difference_as_percent_of_the_mean_size": 2.0, "mean_absolute_difference_in_changes_between_members_as_percent_of_their_mean_size": 5.5}}}]}